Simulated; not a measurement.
{"material": "amorphous Sn₀.₈B₀.₂O₁.₃₈N₀.₃₅ on 4H-SiC", "family": "amorphous insulators on GaN and silicon carbide", "design": {"channel": "4H-SiC", "host": "Sn", "guest": "B", "share": 0.2, "nitrogen": 0.2}, "what": "one cell of amorphous Sn₀.₈B₀.₂O₁.₃₈N₀.₃₅", "formula": "Sn32B8N14O55", "method": "Quenched from the melt with the learned potential PET-MAD, which also gave the vibrations, and relaxed with its cell in r²SCAN (our DFT code). The gap with vibrations is from one snapshot, so its difference from the gap at rest is noisy. A gap is at Γ. It passes over one filled level for every 20 anions, and up to as many empty ones that are spread over fewer than ten atoms. The optical permittivity is from r²SCAN in VASP.", "check_against_measurements": {"summary": "Barriers for holes were compared with 18 photoemission values from three groups, mostly of simple oxides on GaN. A change of insulator within one group's values was 0.63 eV off, against 1.03 eV for predicting no change, but among the metal oxides alone it was hardly better than predicting no change. Barriers for electrons failed the same check (1.6 eV off, no better than no change), and oxynitrides, the interface's own dipole and the other properties are unchecked.", "properties": {"barrier for holes": {"bar": "missed, with an error in a change of 0.63 eV, where 0.5 was allowed and predicting no change gives 1.03", "least_change_taken_as_resolved": "0.65 eV"}}, "failed": {"barrier for electrons": "an error in a change of 1.63 eV, against a bar of 0.50 and 1.60 for predicting no change"}}, "caveats": ["By our own rule, a cell is partly crystallised if its cations' strongest Bragg peak is over half a perfect crystal's. Glassy ones have 0.15 to 0.4 of it, and some lie between.", "The hybrid's gaps of these glasses can miss those of real films by about 2 eV either way. Silica's is 9.9 eV against a measured 8.9 (Afanas'ev and Stesmans, 2000), and MgO's barriers on GaN are 2.3 eV for holes and 0.1 for electrons, against a measured 1.2 and 2.8 (Supardan and colleagues, 2019)."], "caution": "Some of these results are doubtful; see the notes after them.", "quench_ps": 15.3, "partly_crystallised": false, "density_g_cm3": 5.868, "optical_permittivity_zz": 28.093, "gap_ev": {"r2scan": 2.367, "hse06": 3.272, "dielectric_dependent_pbe0": 2.23, "dielectric_dependent_pbe0_with_vibrations": 2.043}, "cations": {"B": {"anions_around": 3.125, "median_bond_angstrom": 1.394}, "Sn": {"anions_around": 5.594, "median_bond_angstrom": 2.098}}, "largest_force_left_ev_angstrom": 0.047, "structure_from_learned_potential": {"lattice_angstrom": [[11.211, 0.0, 0.0], [0.0, 11.211, 0.0], [0.0, 0.0, 11.211]], "sites_fractional": [["O", 0.47, 0.2026, 0.1921], ["O", 0.5873, 0.2575, 0.5471], ["O", 0.0112, 0.2171, 0.9668], ["O", 0.7541, 0.5602, 0.0521], ["N", 0.2797, 0.7988, 0.2694], ["O", 0.3762, 0.2445, 0.4247], ["Sn", 0.7304, 0.7279, 0.1345], ["Sn", 0.1922, 0.0018, 0.4533], ["Sn", 0.3685, 0.4329, 0.384], ["O", 0.1246, 0.4778, 0.9682], ["Sn", 0.471, 0.7841, 0.2794], ["O", 0.8604, 0.9747, 0.4179], ["N", 0.0392, 0.0203, 0.6143], ["Sn", 0.8672, 0.2581, 0.096], ["Sn", 0.2359, 0.6988, 0.4482], ["O", 0.4842, 0.1413, 0.75], ["Sn", 0.8308, 0.3199, 0.6327], ["Sn", 0.0208, 0.3592, 0.8555], ["N", 0.5479, 0.7092, 0.1305], ["O", 0.428, 0.8983, 0.6629], ["B", 0.6631, 0.1588, 0.5089], ["Sn", 0.348, 0.293, 0.1131], ["Sn", 0.4054, 0.7274, 0.719], ["O", 0.4628, 0.8204, 0.4678], ["N", 0.6207, 0.0959, 0.4123], ["N", 0.2466, 0.3816, 0.246], ["Sn", 0.3255, 0.0916, 0.8359], ["O", 0.2729, 0.1877, 0.9823], ["O", 0.7479, 0.3715, 0.1609], ["N", 0.4339, 0.438, 0.0534], ["B", 0.244, 0.702, 0.1861], ["O", 0.3955, 0.3749, 0.6687], ["O", 0.1341, 0.6492, 0.205], ["O", 0.3639, 0.6066, 0.3385], ["Sn", 0.9849, 0.0674, 0.308], ["O", 0.4011, 0.9604, 0.9226], ["B", 0.5188, 0.3964, 0.9693], ["N", 0.0909, 0.1734, 0.1869], ["O", 0.7665, 0.7986, 0.9598], ["B", 0.6161, 0.3749, 0.4979], ["N", 0.3279, 0.626, 0.5874], ["O", 0.9026, 0.4595, 0.7333], ["O", 0.6584, 0.7878, 0.3467], ["Sn", 0.1094, 0.4693, 0.1488], ["Sn", 0.707, 0.7971, 0.7844], ["Sn", 0.4515, 0.0987, 0.3296], ["B", 0.2163, 0.9254, 0.2377], ["O", 0.2167, 0.4228, 0.489], ["O", 0.6082, 0.0093, 0.9192], ["O", 0.7693, 0.1554, 0.9774], ["Sn", 0.9508, 0.6278, 0.6478], ["N", 0.3589, 0.6034, 0.8509], ["Sn", 0.2542, 0.4817, 0.6669], ["Sn", 0.116, 0.0833, 0.0246], ["O", 0.062, 0.6482, 0.4744], ["O", 0.5826, 0.4868, 0.9095], ["O", 0.9827, 0.3374, 0.5305], ["O", 0.5243, 0.9544, 0.2513], ["O", 0.1906, 0.9304, 0.1088], ["O", 0.1061, 0.583, 0.7409], ["O", 0.8011, 0.9644, 0.792], ["O", 0.2927, 0.6792, 0.0769], ["Sn", 0.9129, 0.6295, 0.3517], ["B", 0.7532, 0.4919, 0.1596], ["O", 0.733, 0.9201, 0.144], ["O", 0.2105, 0.8547, 0.5495], ["O", 0.8821, 0.3972, 0.9613], ["O", 0.9655, 0.9717, 0.0414], ["O", 0.2376, 0.7966, 0.7938], ["Sn", 0.8622, 0.9718, 0.6079], ["O", 0.5838, 0.6886, 0.6706], ["B", 0.5148, 0.9292, 0.9019], ["Sn", 0.1859, 0.6523, 0.9002], ["O", 0.2855, 0.0224, 0.2921], ["O", 0.3911, 0.0251, 0.4995], ["Sn", 0.7589, 0.491, 0.8736], ["O", 0.0532, 0.738, 0.9718], ["O", 0.7958, 0.6413, 0.7803], ["O", 0.5271, 0.2763, 0.9544], ["O", 0.8351, 0.1238, 0.2275], ["Sn", 0.4095, 0.217, 0.5987], ["O", 0.7522, 0.5632, 0.2591], ["N", 0.8277, 0.6415, 0.5108], ["Sn", 0.0915, 0.3397, 0.3782], ["N", 0.1038, 0.1635, 0.4383], ["Sn", 0.7081, 0.9772, 0.3087], ["O", 0.5375, 0.4442, 0.4406], ["O", 0.0003, 0.4804, 0.2971], ["O", 0.7112, 0.3228, 0.7749], ["O", 0.9628, 0.8047, 0.6876], ["O", 0.5404, 0.8156, 0.8603], ["Sn", 0.083, 0.2013, 0.6253], ["Sn", 0.6333, 0.1815, 0.8561], ["Sn", 0.1165, 0.8938, 0.7185], ["Sn", 0.0309, 0.8196, 0.1278], ["O", 0.7306, 0.4052, 0.5151], ["B", 0.4294, 0.9116, 0.5435], ["N", 0.8942, 0.7468, 0.215], ["O", 0.7166, 0.867, 0.6077], ["O", 0.9438, 0.2262, 0.7392], ["O", 0.2599, 0.1348, 0.6665], ["O", 0.1535, 0.3402, 0.7357], ["Sn", 0.7941, 0.9755, 0.9817], ["Sn", 0.4522, 0.6137, 0.0115], ["O", 0.7646, 0.1448, 0.5799], ["N", 0.0949, 0.9181, 0.3044], ["Sn", 0.6647, 0.7194, 0.513], ["N", 0.0322, 0.2817, 0.1924], ["O", 0.1577, 0.0239, 0.8549]]}, "structure_after_r2scan": {"lattice_angstrom": [[11.537, -0.428, -0.051], [-0.428, 11.143, 0.067], [-0.051, 0.067, 10.936]], "sites_fractional": [["O", 0.4393, 0.1831, 0.1723], ["O", 0.5887, 0.2767, 0.5305], ["O", 0.0078, 0.2201, 0.9668], ["O", 0.7426, 0.5429, 0.0625], ["N", 0.2723, 0.7974, 0.261], ["O", 0.3855, 0.2677, 0.4148], ["Sn", 0.7192, 0.7167, 0.1419], ["Sn", 0.1776, 0.0031, 0.4694], ["Sn", 0.3776, 0.4619, 0.4392], ["O", 0.1132, 0.4891, 0.9645], ["Sn", 0.4669, 0.7776, 0.2758], ["O", 0.8553, 0.9693, 0.4218], ["N", 0.0455, 0.0109, 0.6295], ["Sn", 0.8678, 0.255, 0.1023], ["Sn", 0.2472, 0.7167, 0.4462], ["O", 0.4794, 0.1719, 0.7626], ["Sn", 0.8351, 0.3188, 0.6291], ["Sn", 0.0121, 0.3628, 0.8542], ["N", 0.5412, 0.7006, 0.1267], ["O", 0.4507, 0.9021, 0.6593], ["B", 0.6621, 0.1795, 0.4937], ["Sn", 0.3251, 0.2966, 0.1419], ["Sn", 0.4115, 0.728, 0.7104], ["O", 0.4204, 0.8373, 0.4547], ["N", 0.6233, 0.1158, 0.3914], ["N", 0.2404, 0.4075, 0.2562], ["Sn", 0.3273, 0.1005, 0.8464], ["O", 0.2665, 0.1957, 0.9866], ["O", 0.7657, 0.3624, 0.189], ["N", 0.4264, 0.4218, 0.0502], ["B", 0.2334, 0.7111, 0.1678], ["O", 0.3975, 0.3916, 0.6317], ["O", 0.1195, 0.6618, 0.1698], ["O", 0.3779, 0.6159, 0.3384], ["Sn", 0.9869, 0.0588, 0.3095], ["O", 0.4066, 0.9631, 0.9151], ["B", 0.5223, 0.389, 0.9814], ["N", 0.0937, 0.1753, 0.1911], ["O", 0.7514, 0.7851, 0.9617], ["B", 0.6303, 0.3989, 0.5058], ["N", 0.331, 0.6195, 0.5765], ["O", 0.9146, 0.4621, 0.7293], ["O", 0.64, 0.775, 0.3553], ["Sn", 0.1066, 0.4678, 0.1479], ["Sn", 0.6964, 0.7756, 0.7816], ["Sn", 0.4523, 0.0959, 0.3236], ["B", 0.2058, 0.9221, 0.248], ["O", 0.2091, 0.4214, 0.5039], ["O", 0.6122, 0.002, 0.901], ["O", 0.7706, 0.1472, 0.9807], ["Sn", 0.9695, 0.6175, 0.6302], ["N", 0.3492, 0.5898, 0.8392], ["Sn", 0.2573, 0.4813, 0.6851], ["Sn", 0.1094, 0.0928, 0.0245], ["O", 0.0742, 0.6508, 0.4657], ["O", 0.5731, 0.4854, 0.9084], ["O", 0.9831, 0.3363, 0.5285], ["O", 0.5244, 0.9519, 0.2494], ["O", 0.1742, 0.9352, 0.1159], ["O", 0.1171, 0.5851, 0.732], ["O", 0.8066, 0.9417, 0.7891], ["O", 0.2922, 0.6809, 0.0647], ["Sn", 0.927, 0.6348, 0.3404], ["B", 0.7532, 0.4808, 0.1751], ["O", 0.732, 0.9101, 0.1486], ["O", 0.2137, 0.8581, 0.5632], ["O", 0.8774, 0.3949, 0.9649], ["O", 0.9592, 0.9704, 0.028], ["O", 0.2576, 0.7982, 0.7908], ["Sn", 0.8762, 0.9332, 0.6105], ["O", 0.5754, 0.6729, 0.6656], ["B", 0.5116, 0.9254, 0.8907], ["Sn", 0.1919, 0.6547, 0.8952], ["O", 0.2816, 0.017, 0.3097], ["O", 0.4132, 0.0465, 0.508], ["Sn", 0.749, 0.4824, 0.8826], ["O", 0.0672, 0.7658, 0.9278], ["O", 0.7806, 0.6247, 0.7774], ["O", 0.5694, 0.2817, 0.988], ["O", 0.8399, 0.1139, 0.2304], ["Sn", 0.4134, 0.2201, 0.5921], ["O", 0.749, 0.5603, 0.2707], ["N", 0.8468, 0.6533, 0.5006], ["Sn", 0.0938, 0.3432, 0.3811], ["N", 0.1001, 0.1644, 0.4445], ["Sn", 0.7051, 0.9838, 0.31], ["O", 0.5627, 0.4882, 0.466], ["O", 0.0006, 0.4838, 0.2937], ["O", 0.7153, 0.326, 0.7751], ["O", 0.9714, 0.7885, 0.6876], ["O", 0.5293, 0.8067, 0.8576], ["Sn", 0.0798, 0.1998, 0.6323], ["Sn", 0.6342, 0.1843, 0.8641], ["Sn", 0.1188, 0.8827, 0.7437], ["Sn", 0.0241, 0.8165, 0.0968], ["O", 0.7435, 0.4252, 0.525], ["B", 0.4304, 0.9255, 0.5412], ["N", 0.894, 0.7379, 0.1926], ["O", 0.7248, 0.8344, 0.602], ["O", 0.9387, 0.2234, 0.739], ["O", 0.2631, 0.1409, 0.6688], ["O", 0.1539, 0.335, 0.7499], ["Sn", 0.7881, 0.9667, 0.9768], ["Sn", 0.4469, 0.599, 0.0047], ["O", 0.7553, 0.1624, 0.5671], ["N", 0.0899, 0.9124, 0.3212], ["Sn", 0.6729, 0.6728, 0.5066], ["N", 0.0299, 0.2829, 0.197], ["O", 0.1632, 0.0195, 0.865]]}, "notes_on_the_results": {"known_limit": "Against 12 measured cases on GaN and SiC, ten of this method's conduction edges were within about 0.8 eV, as often high as low. MgO's was about 3 eV too low, and that of an oxide of Al and Ti 1.5 eV too high. So a change in the barrier for electrons between insulators was no better than predicting none. "}, "run_times": ["r²SCAN and HSE06 on the channel's crystal in our DFT code (8 atoms): 8 s on 16 vCPUs (Intel Xeon).", "melt, quench and vibrations of the glass with PET-MAD, 6 runs (109 atoms): 1,621 to 2,051 s each on 4 vCPUs (Intel Xeon).", "r²SCAN relaxation of the glass in our DFT code, 6 runs (109 atoms): 328 to 994 s each on 16 vCPUs (AMD EPYC).", "levels of the glass in our DFT code, once with HSE06 and twice with dielectric-dependent PBE0, 5 runs (109 atoms): 245 to 490 s each on 16 vCPUs (AMD EPYC, Intel Xeon).", "melt and quench of the insulator on the channel with PET-MAD, 10 runs (288 atoms): 705 to 3,548 s each on 16 vCPUs (AMD EPYC, Intel Xeon).", "r²SCAN relaxation of the stack in our DFT code, 10 runs (384 atoms): 302 to 660 s each on 16 vCPUs (AMD EPYC, Intel Xeon)."]}